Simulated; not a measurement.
{"formula": "MgHf2Nb3N6", "space_group": "C2/m", "property": "orbital make-up of the electronic states", "method": {"name": "r²SCAN, with Löwdin's projections of the states", "program": "our DFT code", "known_error": "In our tests on 61 crystals, our DFT code and VASP agreed within 0.05 eV on a centre and 1 point on a share nine times in ten, but another choice of orbitals often changes a share by 10 to 60% of itself, and typically moves a centre by 0.1 eV, or by 0.3 for an early metal's d and 0.7 for a metal's p."}, "notes": ["Our DFT code projects the states on free atoms' orbitals, made orthogonal by Löwdin's method, and our own script averages over energy, so counts and shares are approximate.", "A shell's centre is the mean energy of the middle 80% of its filled states, over all its element's atoms, and its marks are the means around their 10% and 90% points. Its count includes its share of the bonds, so a formally empty shell has one too.", "What a shell has below the lowest energy that is counted, as in the 2s bands of N, O and F, is left out, so its count can be short.", "Energies are from the Fermi level, and states are counted down to −12 eV. A shell may have gaps between its marks, so its centre is a mean and needn't be a level. Weight in a distant band can pull a mark far out, and the centre too.", "Densities of states are of both spins, and are converged to about 5%, except beside narrow peaks and in dips. Those at the Fermi level are averaged over about 0.1 eV, so beside a steep edge they take in its tail.", "The rest of the states lies in shells that aren't named, such as most elements' outer s, or in no orbital, as between the atoms. Most metals' empty p shells aren't projected on, so their neighbours' counts and shares take in part of that weight.", "These states are calculated without spin–orbit coupling, which would split Hf 5d."], "structure": {"cell": {"a": 13.786, "b": 3.122, "c": 6.307, "beta": 105.01}, "sites": [["Mg", "2a", 0, 0, 0], ["Hf", "4i", 0.339, 0, 0.6761], ["Nb", "2c", 0, 0, 0.5], ["Nb", "4i", 0.3421, 0, 0.1814], ["N", "4i", 0.1659, 0, 0.0792], ["N", "4i", 0.1701, 0, 0.5759], ["N", "4i", 0.4986, 0, 0.7605]], "relaxed_in": "r²SCAN", "starting_structure": "a calculated one from the Alexandria database"}, "values": {"filled_shells": {"Hf 5d": {"electrons_per_atom": 2.2, "centre_eV": -5.41, "lower_mark_eV": -7.7, "upper_mark_eV": -1.4}, "Nb 4d": {"electrons_per_atom": 3.5, "centre_eV": -3.98, "lower_mark_eV": -7.2, "upper_mark_eV": -0.4}, "N 2p": {"electrons_per_atom": 4.2, "centre_eV": -5.54, "lower_mark_eV": -7.4, "upper_mark_eV": -3.3}}, "states_at_the_fermi_level_per_eV_per_atom": 0.33, "mean_states_per_eV_per_atom_in_ranges_from_the_fermi_level": {"−1.5 to 0 eV": 0.24, "−0.3 to 0 eV": 0.31, "0 to 0.3 eV": 0.3, "0 to 1.5 eV": 0.34}, "shares_at_the_fermi_level_percent": {"Nb 4d": 68, "N 2p": 20, "Hf 5d": 8, "the rest": 4}, "states_at_the_fermi_level_per_eV_per_atom_of_its_element": {"Hf 5d": 0.16, "Nb 4d": 0.9, "N 2p": 0.13}}, "ground_state": {"method": "r²SCAN", "program": "our DFT code", "energy_above_hull_meV_per_atom": 93, "magnetic_order": "none"}, "notes_on_the_results": {"notes": ["Within 1.5 eV of the Fermi level the density of states, per eV and atom and averaged over about 0.1 eV, is highest (0.41) at +1.05 eV. Within 1.5 eV of the Fermi level it is lowest (0.18) at −1.05 eV."]}, "run_times": {"this_property": ["Our DFT code, r²SCAN single point with density of states (12 atoms, 864 k-points, 5,324-point k-mesh for the density of states): 47 s on 16 vCPUs (AMD EPYC)."]}}